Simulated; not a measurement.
{"formula": "Rb3Ta2AsS11", "space_group": "Cc", "property": "relaxed structure and ground state", "method": {"name": "optB86b-vdW", "program": "VASP 6.6.1", "in_general": "The crystal is relaxed with density functional theory in VASP, a plane-wave PAW code, using optB86b-vdW, a nonlocal van der Waals functional, with spin. DFT starts from a learned potential's guess (PET-MAD or PET-OMat) where that lies near the starting structure, and from the starting structure too where the guess goes far. A few collinear magnetic orders are tried wherever a moment survives, and the relaxation keeps the starting symmetry unless such an order lowers it. All this is at 0 K, for perfectly ordered crystals, without zero-point energy, spin–orbit coupling or a Hubbard U. VASP gives the energies, forces and stresses, and our own optimiser moves the atoms and the cell, with the stress corrected for the finite cutoff."}, "structure": {"cell": {"a": 14.481, "b": 12.782, "c": 9.577, "beta": 99.2}, "sites": [["Rb", "4a", 0, 0.0667, 0], ["Rb", "4a", 0.117, 0.4188, 0.7567], ["Rb", "4a", 0.2473, 0.0775, 0.6682], ["Ta", "4a", 0.2001, 0.2307, 0.276], ["Ta", "4a", 0.3843, 0.2938, 0.0886], ["As", "4a", 0.4661, 0.1584, 0.825], ["S", "4a", 0.0322, 0.1675, 0.6783], ["S", "4a", 0.0954, 0.3068, 0.074], ["S", "4a", 0.1182, 0.3425, 0.4299], ["S", "4a", 0.1319, 0.0824, 0.33], ["S", "4a", 0.2028, 0.2094, 0.0187], ["S", "4a", 0.2977, 0.4587, 0.035], ["S", "4a", 0.3051, 0.406, 0.243], ["S", "4a", 0.332, 0.2513, 0.473], ["S", "4a", 0.3665, 0.1669, 0.2996], ["S", "4a", 0.3993, 0.3179, 0.8347], ["S", "4a", 0.3982, 0.1036, 0.0157]], "relaxed_in": "optB86b-vdW", "starting_structure": "a measured one from the Crystallography Open Database", "before_relaxation": {"space_group": "Cc", "cell": {"a": 14.44, "b": 12.801, "c": 9.569, "beta": 99.29}, "sites": [["Rb", "4a", 0, 0.0663, 0], ["Rb", "4a", 0.1193, 0.4194, 0.7569], ["Rb", "4a", 0.2507, 0.0773, 0.6703], ["Ta", "4a", 0.2014, 0.2295, 0.277], ["Ta", "4a", 0.3872, 0.2915, 0.0916], ["As", "4a", 0.4683, 0.1561, 0.8298], ["S", "4a", 0.0332, 0.1669, 0.6801], ["S", "4a", 0.0978, 0.3037, 0.073], ["S", "4a", 0.1197, 0.3425, 0.4296], ["S", "4a", 0.1335, 0.0831, 0.33], ["S", "4a", 0.2045, 0.2077, 0.0213], ["S", "4a", 0.3, 0.4543, 0.0349], ["S", "4a", 0.306, 0.4042, 0.241], ["S", "4a", 0.3334, 0.2501, 0.4741], ["S", "4a", 0.3675, 0.1667, 0.303], ["S", "4a", 0.4019, 0.3134, 0.838], ["S", "4a", 0.4046, 0.1026, 0.0206]]}}, "values": {"volume_Å3_per_atom": 25.73, "density_g_per_cm3": 3.97, "formation_energy_eV_per_atom": -0.92, "band_gap_eV": 1.78, "least_direct_gap_eV": 1.85, "magnetic_order": "none"}, "measured": ["Measured at 100 K: a = 14.440 Å, b = 12.801 Å, c = 9.569 Å and β = 99.29° (Bera et al., Journal of the American Chemical Society, 2008; COD 4101694). The relaxed volume is 0.2% larger. In the measured cell, the relaxed fractional coordinates put every atom within 0.07 Å of its measured place."], "notes_on_the_results": {"notes": ["Relaxed Rb₃Ta₂AsS₁₁: space group Cc, 34 atoms in the primitive cell, 25.73 Å³ per atom, 3.97 g/cm³", "Neighbours: Rb1 has 11 S at 3.30 to 4.01 Å and 1 Ta at 4.02 Å [1 more S at 4.22 Å]. Rb2 has 11 S at 3.28 to 3.95 Å and 1 As at 3.88 Å [1 more S at 4.24 Å]. Rb3 has 10 S at 3.19 to 3.96 Å and 1 As at 3.44 Å [2 more S at 4.32 to 4.34 Å]. Ta1 has 7 S at 2.24 to 2.75 Å [distorted TaS₇ pentagonal bipyramid]. Ta2 has 7 S at 2.23 to 2.82 Å [distorted TaS₇ pentagonal bipyramid]. As has 3 S (1 at 2.26, 1 at 2.27 and 1 at 2.32 Å) and 2 Rb at 3.44 and 3.88 Å. S1 and S4 have 1 Ta at 2.23 to 2.24 Å and 4 Rb at 3.19 to 3.48 Å. S2 has 1 S at 2.12 Å, 1 Ta at 2.46 Å (S–S–Ta 65°) and 3 Rb (1 at 3.39, 1 at 3.42 and 1 at 3.91 Å). S3 has 1 As at 2.27 Å, 1 Ta at 2.49 Å (As–S–Ta 105°) and 2 Rb at 3.28 and 3.47 Å. S5 has 1 S at 2.12 Å, 2 Ta at 2.48 and 2.82 Å and 4 Rb at 3.44 to 3.95 Å. S6 and S8 have 1 S at 2.09 to 2.11 Å, 1 Ta at 2.46 to 2.48 Å (S–S–Ta 65 to 66°) and 2 Rb at 3.27 to 3.46 Å. S7 and S9 have 1 S at 2.09 to 2.11 Å, 2 Ta at 2.47 to 2.75 Å and 2 Rb at 3.45 to 3.87 Å. S10 and S11 have 1 As at 2.26 to 2.32 Å, 1 Ta at 2.49 to 2.55 Å (As–S–Ta 89 to 92°) and 3 Rb at 3.62 to 4.01 Å. The shortest Ta–Ta distance is 3.54 Å.", "Formation energy: −0.920 eV per atom, from bcc Rb (space group Im-3m), bcc Ta (space group Im-3m), grey As (space group R-3m) and orthorhombic S₈ (space group Fddd).", "Magnetism: no moments survive from a start with parallel spins.", "Band gap (optB86b-vdW): 1.78 eV, indirect, from Γ to a point near k = (0.85, 0, −0.58). The least direct gap is 1.85 eV, at a point near k = (0.68, 0.02, 0.41). Here k is in the reciprocal axes of the conventional cell."]}, "run_times": {"this_calculation": ["The learned potential PET-MAD, first guess at the structure, which DFT may not use (34 atoms): 19 s on 4 vCPUs (AMD EPYC).", "VASP, optB86b-vdW single point, 2 runs (34 atoms): 2.5 min (9 k-points, spin-polarised, light settings) and 3.6 min (24 k-points) on 32 vCPUs (Intel Xeon).", "The learned potential PET-OMat, finite-difference Hessian to precondition DFT's relaxation (34 atoms): 14 s on 4 vCPUs (Intel Xeon).", "VASP, optB86b-vdW relaxation (34 atoms, 9 k-points, 5 steps): 17 min on 32 vCPUs (Intel Xeon).", "VASP, optB86b-vdW single point with band energies (34 atoms, 12 k-points, bands at 148 k-points): 25 min on 32 vCPUs (Intel Xeon).", "Together these used 26 vCPU-hours."]}}